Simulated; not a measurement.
{"film": "amorphous In–Ga–Zn oxide (In:Ga:Zn = 1:1:4)", "defect": "one added H", "method": "Plane-wave PAW DFT in VASP 6.6.1, with the potentials In_d, Ga_d_GW, Zn, O and H, at 450 eV, in a periodic amorphous cell of about 72 metal atoms, made self-consistent at the one k-point (¼, ¼, ¼). Each run begins with a rough one in PBEsol, which in a charged cell gives a BRMIX warning, as it starts from neutral atoms. Every run is a single point at a structure that r²SCAN relaxed in our DFT code, in a cell that a learned potential had quenched. A defect's structure is a minimum from a search about one site. It needn't be the lowest there, nor its charge the stable one. The cell has one defect for about 100 O, and a uniform background cancels any charge. Its O are matched to the perfect film's by the least movement, which also names any vacant site, and a distance from the defect is from the nearest of that site and its H. r²SCAN and LAK are meta-GGAs, and HSE06 is a screened hybrid. A shift is a core electron's binding energy, as XPS sees it, less its element's mean in the perfect cell. An initial-state shift has no hole, and is that of the depth of r²SCAN's 1s level, for the metals too. A shift with the hole comes from the cost in total energy of taking an electron from one atom's O 1s, In 3d, Ga 2p or Zn 2p shell and out of the cell, while the valence electrons relax, without spin, and the atoms and the other core electrons are held. That cost less the 1s level's depth is set against its mean over eight O, or two atoms of that metal, drawn at random from the perfect cell, and the difference is added to the initial-state shift. A defect's cell is aligned with the perfect one on the levels of the half of the atoms that lie furthest from the defect. The atoms described are any hydroxyl's O, the nearest metal to any H on metal and, where electrons are trapped, the nearby metal or pair of metals whose spheres gain most s electrons in r²SCAN. Beside an H, those must also match the metals that hold the electrons in our DFT code. If that leaves no O or no metal, the most changed one is added, which is that within 4 Å whose 1s level the defect moves most, up or down. In, Ga and Zn count as bonded to O within 2.65, 2.35 and 2.5 Å, and to H within 2.45, 2.2 and 2.25, and H to O within 1.3.", "film's_making": "The film is modelled by 6 cubic, periodic and stoichiometric cells of 156 atoms, with no surface and no hydrogen of their own. A learned potential cooled each from a melt, at 10 K/ps from 1,900 to 700 K, at no pressure. 2 more of this film's cells were dropped for beginning to crystallise. r²SCAN relaxed the cells to zero pressure, though a cube keeps a shear stress of about 1 GPa, and aged them: it put a vacancy (neutral, and +2) or a proton at each O, or a hydride beside each metal atom, relaxed, undid that and relaxed again, and kept any form that was over 0.04 eV lower with no O–O or metal–metal bond. A wider search can still find lower ones. A sputtered or ALD film isn't made so, and its structure may differ.", "known_errors": "An initial-state shift can have the wrong sign beside a defect: in our first 450 or so defects, r²SCAN's hole added 0.4 to 1.0 eV at a hydroxyl, and took 0.3 to 1.0 eV from a metal with trapped electrons, 0.2 ± 0.1 from a hydride's metal and 0.1 ± 0.2 from an O beside a vacancy. Beside a charged defect that was alone, with no free carriers, the shifts would be roughly 0.2 eV higher for each positive charge and lower for each negative one, which can be 100% of them, and that isn't added. The few drawn atoms leave the zero of the shifts with a hole unsure by about 0.04 eV, or 8% of a shift of 0.5 eV. In five defects' cells, a cutoff of 600 eV or four k-points moved r²SCAN's shifts by at most 0.01 eV, or 2% of their mean size. Between gases, such shifts were within about 5% of those of PySCF with all electrons, though each metal had only two or three gases. No larger cell was tried, and no second code has repeated a film.", "lab_check": "Against hydroxyls' measured O 1s shifts in eight crystalline hydroxides and oxyhydroxides, r²SCAN's were 14% (0.16 eV) off on average, mostly too small, which passes our bar of 25%. LAK's and HSE06's were 12% off. In amorphous InGaZnO₄, ZnGa₂O₄ and ZnAl₂O₄, seven separations of O 1s from a metal's line, less the same in that metal's own oxide, were 92% (0.23 eV) off in r²SCAN, which misses that bar, though the sources themselves scatter by 0.1 to 0.3 eV. The shifts of metal–metal bonds in GaSe and InSe had the right sign and were 33% too small, but are too few for a test. No shift at a vacancy or a hydride was checked.", "series": "XPS shifts: added H atoms in amorphous In–Ga–Zn oxide (In:Ga:Zn = 1:1:4)", "cell": {"name": "cell 1, site 80", "atoms_with_no_defect": "In12 Ga12 Zn48 O84", "side_Å": 12.49, "film's_density_g/cm³": 5.7}, "charge": "+1", "hydrogen_is": "a hydroxyl", "atoms_within_4_Å_of_the_defect_or_described_below,_by_their_numbers_in_this_cell,_xyz_in_Å": "H 156: 0.00 0.00 0.00; O 79: -0.59 0.14 0.75; Ga 22: -2.46 -0.07 0.26; Zn 59: 0.11 1.70 1.84; Zn 35: -0.50 -0.44 -2.49; Zn 42: -0.39 -2.29 1.36; O 96: 2.27 0.47 -1.48; O 151: 1.61 -1.96 1.09; O 116: 1.89 0.81 1.90; In 1: 2.80 -0.40 0.21; O 82: -2.32 -0.53 -1.59; O 111: 0.78 -1.75 -2.16; O 137: -0.18 1.48 -2.55; O 98: -2.27 -1.99 0.54; Zn 44: 1.57 2.16 -1.83; Zn 48: -1.81 2.16 -1.69; O 80: -2.85 1.71 -0.12; In 6: 1.82 -1.03 3.06; O 136: 1.56 3.38 -0.38; O 145: -0.19 -1.63 3.36; O 110: -0.80 3.38 1.46; Zn 71: 2.43 -0.84 -2.86; O 90: -0.83 1.33 3.55; O 101: -3.35 0.22 2.05; Zn 43: -2.71 -2.55 -1.40", "atoms": [{"line": "O 1s of atom 79", "is": "a hydroxyl's O", "neighbours_(and_how_many_O_each_metal_has)": "Ga at 1.94 Å (5 O), Zn at 2.03 Å (4 O); H at 0.968 Å", "from_the_defect_Å": 0.97, "in_the_perfect_film": "Ga at 1.87 Å (5 O), Zn at 2.00 Å (4 O), Zn at 2.04 Å (5 O), In at 2.32 Å (6 O)", "moved_from_there_Å": 0.68, "initial-state_shift_in_r²SCAN_eV": 0.93, "of_which_the_change_from_the_perfect_film_eV": 1.22, "shift_with_the_hole_eV": {"r²SCAN": 1.76, "LAK": 1.93, "HSE06": 1.81}}, {"line": "Ga 2p of atom 22", "is": "the most changed metal within 4 Å", "neighbours": "O at 1.87, 1.92, 1.94, 1.95 and 2.02 Å; nearest metal Zn at 2.99 Å", "from_the_defect_Å": 2.47, "in_the_perfect_film": "O at 1.87, 1.88, 1.94, 1.96 and 2.09 Å; nearest metal Zn at 2.98 Å", "moved_from_there_Å": 0.12, "initial-state_shift_in_r²SCAN_eV": 0.19, "of_which_the_change_from_the_perfect_film_eV": 0.23, "shift_with_the_hole_eV": {"r²SCAN": 0.2, "LAK": 0.24, "HSE06": 0.23}}], "other_atoms_within_4_Å": {"columns": "the atom (and its neighbours), its distance from the defect in Å, its initial-state shift in r²SCAN, and the change in that from the perfect film, in eV", "rows": ["Zn 59 (4 O) 2.51 0.14 0.12", "Zn 35 (4 O) 2.58 -0.04 0.01", "Zn 42 (4 O, was 5 O) 2.69 0.33 0.03", "O 96 (InZn2) 2.75 -0.97 -0.02", "O 151 (In2Zn2) 2.76 0.03 0.07", "O 116 (In3Zn) 2.80 -0.07 0.06", "In 1 (5 O) 2.83 -0.34 0.03", "O 82 (InGaZn2) 2.87 0.06 0.02", "O 111 (GaZn2) 2.89 -0.46 -0.12", "O 137 (Zn4) 2.95 0.04 -0.03", "O 98 (GaZn3) 3.06 0.04 0.27", "Zn 44 (4 O) 3.23 -0.35 0.01", "Zn 48 (4 O) 3.29 -0.22 0.01", "O 80 (InGaZn) 3.33 -0.39 -0.07", "In 6 (5 O) 3.71 -0.02 0.08", "O 136 (GaZn2) 3.74 -0.12 0.01", "O 145 (In2Zn2) 3.74 0.44 0.35", "O 110 (GaZn2) 3.77 0.11 -0.13", "Zn 71 (5 O) 3.85 -0.58 -0.01", "O 90 (InZn3) 3.88 -0.01 0.20", "O 101 (In3Ga) 3.94 0.35 0.23", "Zn 43 (5 O) 3.97 -0.09 0.04"]}, "initial-state_shifts_in_r²SCAN_of_the_cell's_83_O_other_than_a_hydroxyl's": {"mean_change_from_the_perfect_film_of_the_13_within_4_Å_eV": 0.07, "greatest_eV": {"here": 0.74, "at_the_same_sites_in_the_perfect_film": 0.8}, "number_over_+0.8_eV": {"here": 0, "at_the_same_sites_in_the_perfect_film": 1}}, "rough_addition_to_the_shifts_beside_the_defect_if_it_were_alone,_with_no_background_or_free_carriers,_as_a_point_charge_in_the_film's_calculated_static_permittivity_eV": 0.22, "mean_seconds_for_one_hole_on_16_vCPUs,_with_the_last_two_starting_from_r²SCAN's_orbitals": {"the start in PBEsol": 213, "r²SCAN": 316, "LAK": 370, "HSE06": 2362}, "run_times": ["r²SCAN ground state, with core levels and field gradients, in VASP, 2 runs (156 to 157 atoms): 353 to 739 s each on 16 vCPUs (AMD EPYC).", "single points with a core hole in r²SCAN, then LAK, then HSE06, in VASP, 2 runs (157 atoms): 2,839 to 3,685 s each on 16 vCPUs (AMD EPYC, Intel Xeon).", "LAK ground state, with core levels and field gradients, in VASP (157 atoms): 693 s on 16 vCPUs (AMD EPYC).", "HSE06 ground state, with core levels and field gradients, in VASP (157 atoms): 3,064 s on 16 vCPUs (Intel Xeon)."]}